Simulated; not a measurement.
{"formula": "ZrAgInGa", "space_group": "Pmmm", "property": "orbital make-up of the electronic states", "method": {"name": "r²SCAN, with Löwdin's projections of the states", "program": "our DFT code", "known_error": "In our tests on 61 crystals, our DFT code and VASP agreed within 0.05 eV on a centre and 1 point on a share nine times in ten, but another choice of orbitals often changes a share by 10 to 60% of itself, and typically moves a centre by 0.1 eV, or by 0.3 for an early metal's d and 0.7 for a metal's p."}, "notes": ["Our DFT code projects the states on free atoms' orbitals, made orthogonal by Löwdin's method, and our own script averages over energy, so counts and shares are approximate.", "A shell's centre is the mean energy of the middle 80% of its filled states, over all its element's atoms, and its marks are the means around their 10% and 90% points. Its count includes its share of the bonds, so a formally empty shell has one too.", "Energies are from the Fermi level, and states are counted down to −12 eV, or −17 for Zr 4d, In 5s, In 5p, Ga 4s and Ga 4p. A shell may have gaps between its marks, so its centre is a mean and needn't be a level. Weight in a distant band can pull a mark far out, and the centre too.", "Densities of states are of both spins, and are converged to about 5%, except beside narrow peaks and in dips. Those at the Fermi level are averaged over about 0.1 eV, so beside a steep edge they take in its tail.", "The rest of the states lies in shells that aren't named, such as most elements' outer s, or in no orbital, as between the atoms. Most metals' empty p shells aren't projected on, so their neighbours' counts and shares take in part of that weight.", "These states are calculated without spin–orbit coupling, which would split In 5p."], "structure": {"cell": {"a": 4.115, "b": 4.158, "c": 4.478}, "sites": [["Zr", "1a", 0, 0, 0], ["Ag", "1g", 0, 0.5, 0.5], ["In", "1d", 0.5, 0, 0.5], ["Ga", "1f", 0.5, 0.5, 0]], "relaxed_in": "r²SCAN", "starting_structure": "a calculated one from the Alexandria database"}, "values": {"filled_shells": {"Zr 4d": {"electrons_per_atom": 3.3, "centre_eV": -1.93, "lower_mark_eV": -5.9, "upper_mark_eV": -0.4}, "Ag 4d": {"electrons_per_atom": 9.7, "centre_eV": -5.18, "lower_mark_eV": -5.9, "upper_mark_eV": -3.9}, "In 5s": {"electrons_per_atom": 1.1, "centre_eV": -6.02, "lower_mark_eV": -8.7, "upper_mark_eV": -2.1}, "In 5p": {"electrons_per_atom": 2.2, "centre_eV": -3.39, "lower_mark_eV": -7.4, "upper_mark_eV": -0.8}, "Ga 4s": {"electrons_per_atom": 1.2, "centre_eV": -6.33, "lower_mark_eV": -8.7, "upper_mark_eV": -2.6}, "Ga 4p": {"electrons_per_atom": 2.3, "centre_eV": -2.94, "lower_mark_eV": -6.9, "upper_mark_eV": -0.8}}, "states_at_the_fermi_level_per_eV_per_atom": 0.31, "mean_states_per_eV_per_atom_in_ranges_from_the_fermi_level": {"−1.5 to 0 eV": 0.55, "−0.3 to 0 eV": 0.31, "0 to 0.3 eV": 0.33, "0 to 1.5 eV": 0.37}, "shares_at_the_fermi_level_percent": {"Zr 4d": 62, "In 5p": 14, "Ga 4p": 10, "Ag 4d": 5, "In 5s": 2, "Ga 4s": 1, "the rest": 6}, "states_at_the_fermi_level_per_eV_per_atom_of_its_element": {"Zr 4d": 0.78, "Ag 4d": 0.057, "In 5s": 0.019, "In 5p": 0.18, "Ga 4s": 0.016, "Ga 4p": 0.13}}, "ground_state": {"method": "r²SCAN", "program": "our DFT code", "energy_above_hull_meV_per_atom": 61, "magnetic_order": "none"}, "notes_on_the_results": {"notes": ["Within 1.5 eV of the Fermi level the density of states, per eV and atom and averaged over about 0.1 eV, is highest (0.72) at −1.30 eV. Within 1.5 eV of the Fermi level it is lowest (0.28) at +0.85 eV."]}, "run_times": {"this_property": ["Our DFT code, r²SCAN single point with density of states (4 atoms, 648 k-points, 3,840-point k-mesh for the density of states): 38 s on 4 vCPUs (AMD EPYC)."]}}